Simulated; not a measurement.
{"formula": "CaBiCuSe3", "space_group": "P2_1/m", "property": "electric field gradients and quadrupole couplings", "method": {"name": "r²SCAN+rVV10", "program": "dft", "known_error": "In our tests on 74 crystals, 83 quadrupole couplings of various elements lay typically 10% from the measured ones, and within 25% four times in five, though small ones can be far off."}, "notes": ["The gradients are for atoms at rest. Vzz is the tensor's principal value of largest size. A coupling is the size of eQVzz/h, for the isotope's tabulated quadrupole moment Q (Stone, IAEA, INDC(NDS)-0833, 2021, and for Bi arXiv:2503.19488). A site's number counts its element's sites in the structure's order. The gradients are calculated with harder PAW data than usual, which can change the gradients at elements other than Bi by about a tenth.", "Spin–orbit coupling is left out, which can move the gradients at and beside Bi. In our tests it moved some heavy elements' by next to nothing, and Bi's in Bi₂Se₃ by over half.", "The remaining notes are on the crystal's structure and ground state.", "The ground state's two gaps alone don't show whether spin–orbit coupling has inverted the bands.", "r²SCAN+rVV10 puts Cu's and Ag's filled d levels too high, so such a compound's gap is typically 0.6 to 1.1 eV too narrow, and can close.", "With spin–orbit coupling a gap in r²SCAN+rVV10 is usually too narrow, unless the bands are inverted, so it needn't be nearer the real one than the gap without."], "caution": "Some of these results are doubtful; see the notes after them.", "values": {"sites": {"Ca": {"Vzz_1e21_V_per_m2": -0.64, "asymmetry": 0.95, "isotope": "43Ca", "quadrupole_coupling_size_MHz": 0.629, "highest_NQR_line_MHz": 0.122}, "Bi": {"Vzz_1e21_V_per_m2": -13.2, "asymmetry": 0.4, "Vzz_axis": "towards a neighbouring Se", "isotope": "209Bi", "quadrupole_coupling_size_MHz": 135, "highest_NQR_line_MHz": 22.2}, "Cu": {"Vzz_1e21_V_per_m2": 2.15, "asymmetry": 0.21, "isotope": "63Cu", "quadrupole_coupling_size_MHz": 11.5, "highest_NQR_line_MHz": 5.77}, "Se1": {"Vzz_1e21_V_per_m2": -7.75, "asymmetry": 0.79}, "Se2": {"Vzz_1e21_V_per_m2": 3.92, "asymmetry": 0.34}, "Se3": {"Vzz_1e21_V_per_m2": -2.81, "asymmetry": 0.85}}}, "structure": {"cell": {"a": 8.472, "b": 4.018, "c": 8.852, "beta": 101.45}, "sites": [["Ca", "2e", 0.1722, 0.25, 0.2413], ["Bi", "2e", 0.6664, 0.25, 0.1666], ["Cu", "2e", 0.0737, 0.25, 0.5738], ["Se", "2e", 0.0946, 0.25, 0.8675], ["Se", "2e", 0.585, 0.25, 0.8296], ["Se", "2e", 0.7773, 0.25, 0.4981]], "relaxed_in": "r²SCAN+rVV10", "starting_structure": "a calculated one from the Alexandria database"}, "ground_state": {"method": "r²SCAN+rVV10", "program": "dft", "energy_above_hull_meV_per_atom": 60, "magnetic_order": "none"}, "notes_on_the_results": {"notes": ["By Löwdin's projections, Bi's p orbital along the axis of Vzz holds 0.78 electrons, and the two across it 0.74 each on average. These counts move charge from anions to cations, so they compare only between sites with like neighbours, and to about 0.03 electron. In our tests an imbalance of under 0.2 electron followed the gradient poorly.", "Where the asymmetry is near 1, Vzz's sign and axis say little."]}, "run_times": {"this_property": ["r²SCAN+rVV10 single point with electric field gradients (12 atoms, 144 k-points, 800 eV cutoff): 38 s on 16 vCPUs (AMD EPYC).", "r²SCAN+rVV10 single point (12 atoms, 144 k-points): 17 s on 16 vCPUs (AMD EPYC).", "Together these used 15 vCPU-minutes."]}}